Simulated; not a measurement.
{"fragment": "SiHCl2", "formula": "SiHCl2", "covered_by": "CO*, 9 in the cell, or 7.8 a nm²", "face": "NiSi₂(111)", "about": "Part of a network of reactions for the thermal atomic layer deposition of NiSi2 on itself. The slab was cut from the crystal at rev-vdW-DF2's lattice (a = 5.437 Å), and is 10.9 Å thick, with its lowest 50% of atoms held and Si outermost. In rev-vdW-DF2 it had the lowest surface energy of 18 endings of 9 low-index faces that aren't polar, each in its smallest cell, at chemical potentials midway between those of the film's equilibria with its two neighbouring solids. In rev-vdW-DF2's tests of this slab with Cl, CO and an adatom, a finer k-mesh than the energies' moved an energy of adsorption by up to 0.02 eV (2.5%), a wider cell (where the site was the same) by 0.009 eV (1.1%), and more held layers by 0.01 eV (1.2%), where the percentages are of those energies' mean size.", "method": "Plane-wave PAW DFT in our DFT code. rev-vdW-DF2 made the structures and vibrations, from starts that learned potentials proposed, and r²SCAN+rVV10, optB88-vdW and RPBE are single points on those structures. optB88-vdW is close kin to rev-vdW-DF2, so their agreement shows little. RPBE has no dispersion, so it binds large fragments too weakly, to the slab and to each other. A star marks what is adsorbed. Energies are electronic, with no zero-point energy unless they say so. PET-MAD ran with D3 dispersion. The slab is Ni36Si72, with its lowest 54 atoms held, in a cell of 1.15 nm² by 27.5 Å, with a dipole correction. Its k-mesh is 2×2 shifted for structures and 3×3 shifted for energies, which are extrapolated from a Gaussian smearing of 0.2 eV. Each energy had a search for lower electronic states. rev-vdW-DF2's also tested for a magnet, and the other methods have spin only where it found one. In a bond or a structure the slab's atoms are marked (s) and the layer's (l), and z is from the slab's highest atom under the layer alone. Atoms count as bonded within 1.22 times the sum of their covalent radii plus 0.1 Å, and hollows of different stacking aren't told apart. Wavenumbers are with the slab held still, so by the reduced mass the stretch of a bond to one of its atoms is too low, by up to about half where that atom is much the lighter. The layer is held still too, so the stretch of a heavy atom's bond to one of its light atoms can be several times too low. The layer's copies are spectators, and whatever the equation names is added to them. Every structure has that same count, which stay whole on the slab but are arranged anew, and its energy is taken against the layer alone, as its own search arranged it, which needn't be the lowest way. What is added can squeeze the spectators into the rest of a small cell, which can cost more than on a wide face at this coverage. Only a metal atom that is added, bare or in a complex, may bond to spectators, and not if one of its ligands is their like. Any other bond to one counts as another species, and so as another step. Whether such a layer would form, or last at a process's temperature, isn't tested here.", "the_layer_alone_in_rev-vdW-DF2": {"copies_by_their_bonds": {"C to 1 Si": 5, "C to 1 Ni and 1 Si": 4}}, "known_errors": ["Against 9 binding energies of H, O and small molecules on Ru, Rh and Ir, derived from measurements, the mean absolute error was 0.33 eV (29% of the mean size) in rev-vdW-DF2, 0.49 (43%) in r²SCAN+rVV10, 0.33 (29%) in optB88-vdW and 0.29 (25%) in RPBE. In rev-vdW-DF2, all of them were too strong. RPBE's error is mostly that of NH₃ and two alkanes, which it binds too weakly or not at all. In rev-vdW-DF2, 7 differences between them of over 0.2 eV (0.61 on average) were 25% off, and 100% had the right sign. So rev-vdW-DF2 missed our pass mark (0.2 eV and 25%, with differences under 50% off and 85% right in sign). Trends between faces are barely tested. No measured case had a halogen, a precursor or a large ligand, or was on Mo or a compound.", "That check is of clean faces. Among spectators only two values were checked, water's binding among O on Ru and CO's barrier to burning among O on Rh (with 0.44 of a layer, against the measured 0.5), and the mean absolute error was 0.18 eV (20% of the mean size) in rev-vdW-DF2, 0.33 (37%) in r²SCAN+rVV10, 0.18 (21%) in optB88-vdW and 0.27 (30%) in RPBE. These are too few for a pass.", "A lower arrangement may exist. A fragment that is no step's reactant has seldom had such a start.", "Of 161 random states and tops on covered faces, a search twice as long from another seed found one lower by over 0.1 eV for 29 (18%), by 1.12 eV at most, and only a higher one for 25. It found one for 1 of the 2 that had none.", "In 14 random cases with no spin in the narrower cells, VASP's r²SCAN+rVV10 gave the saddles' heights over their two ends within 0.008 eV of this program's on average (1.0% of their mean size), and 0.04 eV at worst."], "search": "The learned potential PET-MAD relaxed 121 starts, and then 96 changes to the lowest. Some were set aside, as two spectators came within bonding distance (64 starts); it bonded to a spectator (6 starts); it broke up (1 start); a spectator rose out of contact with the slab (1 start). Another learned potential relaxed the lowest again. DFT relaxed 3 of the proposed structures.", "reaction": "2 HCl(g) + SiH4(g) → SiHCl2* + 2.5 H2(g)", "its_energy_eV": {"covered": {"rev-vdW-DF2": -2.3, "r²SCAN+rVV10": -2.54, "optB88-vdW": -2.55, "RPBE": -1.28, "range": "1.27 eV, 59% of their mean size (0.25 eV without RPBE)", "signs": "agree"}, "clean": {"rev-vdW-DF2": -2.42, "r²SCAN+rVV10": -2.57, "optB88-vdW": -2.54, "RPBE": -1.64}}, "rise_from_the_clean_face_eV": {"rev-vdW-DF2": 0.12, "r²SCAN+rVV10": 0.04, "optB88-vdW": -0.01, "RPBE": 0.37, "range": "0.38 eV, 281% of their mean size (0.13 eV without RPBE)", "signs": "too near zero to tell"}, "in_rev-vdW-DF2": {"bonded": "Si to 1 Si", "bonded_on_the_clean_face": "Si to 1 Si", "bonds_to_the_slab_Å": {"Si2–Si(s)": [2.34]}, "own_bonds_Å": {"Cl1–Si2": 2.07, "Si2–H3": 1.49, "Si2–Cl4": 2.08}, "bader_charge_e": -0.14, "bader_charges_e": {"Cl1": -0.72, "Si2": 1.93, "H3": -0.62, "Cl4": -0.72}, "work_function_eV": {"the_layer_alone": 5.31, "with_it": 5.17}, "wavenumbers_cm-1": "51 71 75 104 112 198 285 484 520 703 726 2153", "to_the_nearest_spectators_Å": ["H3–C(l) 2.98", "Cl1–C(l) 3.15", "Cl4–C(l) 3.25"], "structure_Å": "Cl1 0.00 0.00 2.88; Si2 -1.81 0.50 2.02; H3 -2.28 1.76 2.67; Cl4 -3.15 -0.99 2.60; Si(s) -1.64 0.60 -0.32; C(l) -3.31 4.27 1.44; C(l) 2.55 1.13 1.41; C(l) -5.72 0.64 1.48"}, "doubts": ["Some of these results are doubtful; see the notes after them."], "notes_on_the_results": {"doubts": ["In rev-vdW-DF2 2 of 3 starts of SiHCl2* didn't stay as they were. The lowest of those bonded to a spectator, or changed or pushed off one, 0.57 eV below the given state, which may be short-lived.", "The layer itself may not last. In rev-vdW-DF2 a structure of it in which two copies came within bonding distance lay 0.56 eV lower, and was set aside."]}, "run_times": ["a search for a fragment's layers with the learned potential PET-MAD (144 atoms): 4,482 s on 16 vCPUs (AMD EPYC).", "anneals by molecular dynamics, and relaxations with a learned potential, and not DFT (126 atoms): 130 s on one shared H100.", "relaxations with a learned potential, and not DFT, 2 runs (126 to 130 atoms): 2 s each on one shared H100.", "rev-vdW-DF2 relaxation of a slab in our DFT code, 8 runs (126 to 130 atoms): 170 to 518 s each on 16 vCPUs (AMD EPYC, Intel Xeon).", "rev-vdW-DF2 single point on a slab in our DFT code, with a search for lower electronic states, 3 runs (126 to 130 atoms): 56 to 514 s each on 16 vCPUs (AMD EPYC, Intel Xeon).", "a search for a fragment's poses with the learned potential PET-MAD (112 atoms): 816 s on 16 vCPUs (AMD EPYC).", "a search for a fragment's poses among spectators with the learned potential PET-MAD (130 atoms): 1,172 s on 16 vCPUs (AMD EPYC).", "r²SCAN+rVV10 single point on a slab in our DFT code, with a search for lower electronic states, 2 runs (126 to 130 atoms): 286 to 417 s each on 16 vCPUs (AMD EPYC, Intel Xeon).", "optB88-vdW single point on a slab in our DFT code, with a search for lower electronic states, 2 runs (126 to 130 atoms): 97 to 146 s each on 16 vCPUs (AMD EPYC, Intel Xeon).", "RPBE single point on a slab in our DFT code, with a search for lower electronic states, 2 runs (126 to 130 atoms): 78 to 174 s each on 16 vCPUs (AMD EPYC, Intel Xeon).", "rev-vdW-DF2 force constants of an adsorbate by finite differences in our DFT code (130 atoms): 455 s on 16 vCPUs (AMD EPYC)."]}